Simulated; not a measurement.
{"formula": "Pt2RhSb", "space_group": "P4/mmm", "property": "band gap", "method": {"name": "HSE06, without phonons or spin–orbit coupling, but for the values that name the coupling", "program": "dft", "known_error": "In our tests HSE06 closed several narrow gaps, of up to 0.3 eV, and an optical one of 0.75 eV. A zero can also be false where the real crystal has a lower symmetry."}, "structure": {"cell": {"a": 3.949, "c": 4.118}, "sites": [["Pt", "2e", 0, 0.5, 0.5], ["Rh", "1a", 0, 0, 0], ["Sb", "1c", 0.5, 0.5, 0]], "relaxed_in": "r²SCAN", "starting_structure": "a calculated one from the Alexandria database"}, "values": {"band_gap_eV": 0.0, "band_gap_with_spin_orbit_eV": 0.0}, "ground_state": {"method": "r²SCAN", "program": "dft", "energy_above_hull_meV_per_atom": 63, "band_gap_eV": 0.0, "band_gap_with_spin_orbit_eV": 0.0, "magnetic_order": "none"}, "notes_on_the_results": {"notes": ["When HSE06 is made self-consistent with spin–orbit coupling, there is still no gap."]}, "run_times": {"this_property": ["HSE06 single point with band energies (4 atoms, 250 k-points, bands at 9 k-points): 11 s on 16 vCPUs (AMD EPYC).", "r²SCAN+SOC single point with band energies (4 atoms, 392 k-points, with a search for the band edges over many further k-points): 13 s on 4 vCPUs (AMD EPYC).", "HSE06+SOC single point with band energies (4 atoms, 250 k-points, bands at 4 k-points): 65 s on 16 vCPUs (AMD EPYC).", "Together these used 21 vCPU-minutes."]}}